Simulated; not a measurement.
{"formula": "RbVSbI6", "space_group": "P312", "property": "orbital make-up of the electronic states", "method": {"name": "r²SCAN+U+rVV10 (U = 1 eV on V), with Löwdin's projections of the states", "program": "our DFT code", "known_error": "In our tests on eleven compounds of Cr to Ni, VASP's U, which acts on other orbitals than our DFT code's, gave the d states 1 to 9 points more of the valence edge, in one made the lowest empty state another band's, and moved the d states' centre up by up to 0.4 eV and the anion's p down by up to 0.6 in the five where those were compared, while another choice of orbitals often changes a share by 10 to 60% of itself."}, "notes": ["Our DFT code projects the states on free atoms' orbitals, made orthogonal by Löwdin's method, and our own script averages over energy, so counts and shares are approximate.", "A shell's centre is the mean energy of the middle 80% of its filled states, over all its element's atoms, and its marks are the means around their 10% and 90% points. Its count includes its share of the bonds, so a formally empty shell has one too.", "Energies are from the valence-band top, and states are counted down to −17 eV. A shell may have gaps between its marks, so its centre is a mean and needn't be a level. Weight in a distant band can pull a mark far out, and the centre too.", "The U lowers the filled states of the shell that it acts on and raises the empty ones, so these figures depend on its size.", "The shares of the highest filled and the lowest empty state are means over any states that are degenerate with them. Those within 0.3 eV can differ, since a flatter band nearby can outweigh that state.", "The rest of the states lies in shells that aren't named, such as most elements' outer s, or in no orbital, as between the atoms. Most metals' empty p shells aren't projected on, so their neighbours' counts and shares take in part of that weight.", "These states are calculated without spin–orbit coupling, which would split I 5p, Rb 4p and Sb 5p.", "The remaining notes are on the crystal's structure and ground state.", "In our tests on five chlorides and bromides, the gap in r²SCAN with a U was up to 1.5 eV too narrow.", "With spin–orbit coupling a gap in r²SCAN+U+rVV10 is usually too narrow, so it needn't be nearer the real one than the gap without.", "r²SCAN+U+rVV10 can choose the wrong magnetic order, or give one to a crystal that really has none."], "caution": "The crystal's structure or ground state is in some doubt; see the notes after the results.", "values": {"filled_shells": {"Rb 4p": {"electrons_per_atom": 6.0, "centre_eV": -10.67, "lower_mark_eV": -10.7, "upper_mark_eV": -10.6}, "V 3d": {"electrons_per_atom": 3.7, "centre_eV": -0.83, "lower_mark_eV": -2.6, "upper_mark_eV": -0.1}, "Sb 5s": {"electrons_per_atom": 2.0, "centre_eV": -8.41, "lower_mark_eV": -12.4, "upper_mark_eV": -0.9}, "Sb 5p": {"electrons_per_atom": 2.4, "centre_eV": null, "lower_mark_eV": null, "upper_mark_eV": -2.5}, "I 5p": {"electrons_per_atom": 5.4, "centre_eV": -2.09, "lower_mark_eV": -3.8, "upper_mark_eV": -1.0}}, "shares_within_0.3_eV_of_the_valence_band_top_percent": {"V 3d": 68, "I 5p": 28, "Sb 5s": 2, "Sb 5p": 1, "the rest": 1}, "shares_within_0.3_eV_of_the_conduction_band_bottom_percent": {"Sb 5p": 53, "I 5p": 32, "V 3d": 5, "the rest": 11}, "shares_of_the_highest_filled_state_percent": {"V 3d": 57, "I 5p": 36, "Sb 5s": 5, "Sb 5p": 1, "the rest": 1}, "shares_of_the_lowest_empty_state_percent": {"Sb 5p": 56, "I 5p": 31, "V 3d": 1, "the rest": 11}}, "structure": {"cell": {"a": 7.594, "c": 7.807}, "sites": [["Rb", "1a", 0, 0, 0], ["V", "1d", "1/3", "2/3", 0.5], ["Sb", "1f", "2/3", "1/3", 0.5], ["I", "6l", 0.0161, 0.3766, 0.7175]], "relaxed_in": "r²SCAN+U+rVV10 (U = 1 eV on V)", "starting_structure": "a calculated one from the Alexandria database"}, "ground_state": {"method": "r²SCAN+U+rVV10", "program": "our DFT code", "energy_above_hull_meV_per_atom": 54, "magnetic_order": "antiferromagnetic"}, "notes_on_the_results": {"notes": ["Part of Sb 5p lies far down, among the s bands, which pull its lower mark down to −10.2 eV, and can pull its centre too, which comes out at −4.20 eV, so neither is given as a value.", "The highest energy at which Rb 4p holds most of the states is −10.61 eV, and the next band begins 1.60 eV above that.", "The remaining notes are on the crystal's structure and ground state.", "The spins lie 7.6 Å or more apart and hardly couple, so they would be paramagnetic at all but the lowest temperatures.", "The ground state's band edges weren't searched for again with spin–orbit coupling, so its gap with that may be too wide."]}, "run_times": {"this_property": ["Our DFT code, r²SCAN+U+rVV10 single point with density of states (18 atoms, 48 k-points, 280-point k-mesh for the density of states, spin-polarised): 13 min on 16 vCPUs (Intel Xeon)."]}}